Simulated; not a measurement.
{"formula": "AgFe2I6Cl2", "space_group": "P-3", "property": "Mössbauer parameters", "of": {"nucleus": "57Fe"}, "method": {"name": "r²SCAN+rVV10", "program": "dft", "known_error": ""}, "notes": ["The parameters are for atoms at rest. Velocities are for the γ ray of 14.41 keV. They are calculated without the U, on the structure and in the magnetic order that r²SCAN+U+rVV10 gave. The splitting has the sign of eQVzz, for the excited level's tabulated quadrupole moment Q of +160 mb (Stone, IAEA, INDC(NDS)-0833, 2021).", "The isomer shift is against α-iron, at room temperature, from the density at the nucleus by a straight line that is fitted to the measured shifts of 37 sites. It puts iron(III) oxides about 0.1 mm/s too high, and high-spin iron(II) salts as much too low. A negative field opposes the moment. The field isn't given as a value for a crystal with a gap, or with O, S, F, Cl or Br, since in high-spin iron(III) salts the functional gives only about 55% of the measured one, and in high-spin iron(II) salts the orbital and dipolar parts, which are left out, can cancel most of it.", "Spin–orbit coupling is left out, which can move the gradients at and beside I. In our tests it moved some heavy elements' by next to nothing, and Bi's in Bi₂Se₃ by over half.", "The gradients are those of the magnetic state, whose order, uneven filling of the orbitals or slight distortion can give a site a gradient or an asymmetry that the structure's symmetry forbids.", "The remaining notes are on the crystal's structure and ground state.", "r²SCAN+U+rVV10 can choose the wrong magnetic order, or give one to a crystal that really has none."], "caution": "The crystal's structure or ground state is in some doubt; see the notes after the results.", "values": {"sites": {"Fe": {"isomer_shift_mm_per_s": 0.3, "quadrupole_splitting_mm_per_s": -0.59, "Vzz_1e21_V_per_m2": -3.53, "asymmetry": 0, "Vzz_axis": "along c (towards a neighbouring Cl)", "contact_hyperfine_field_T": null, "spin_moment_in_atomic_sphere_μB": 3.54}}}, "structure": {"cell": {"a": 7.066, "c": 9.573}, "sites": [["Ag", "1a", 0, 0, 0], ["Fe", "2d", "1/3", "2/3", 0.2722], ["I", "6g", 0.0137, 0.3399, 0.8173], ["Cl", "2d", "1/3", "2/3", 0.4968]], "relaxed_in": "r²SCAN+U+rVV10 (U = 2.5 eV on Fe)", "starting_structure": "a calculated one from the Alexandria database"}, "ground_state": {"method": "r²SCAN+U+rVV10", "program": "dft", "energy_above_hull_meV_per_atom": 170, "magnetic_order": "ferromagnetic", "kind_of_order_is_decided_in_this_method": false}, "notes_on_the_results": {"notes": ["At Fe the calculation gives a contact hyperfine field of −11.5 T.", "By Löwdin's projections, Fe's d orbitals hold 6.22 electrons, and dxy + dx²−y² − (dxz + dyz)/2 − dz² is +0.02, with z along the axis of Vzz. These counts move charge from anions to cations, so they compare only between sites with like neighbours, and to about 0.03 electron. A positive imbalance makes Vzz more positive, but uneven p orbitals, which aren't counted, often outweigh it.", "The remaining notes are on the crystal's structure and ground state.", "The magnetic order is undecided, since the lowest states are too close to rank with confidence.", "The Fe ions lie on a symmetry axis and, by a rough count from the net moment, may have their d level partly filled. Uniform strains that split it led to no clearly lower state, but no run started from a Jahn–Teller distortion that alternates from ion to ion. So r²SCAN+U+rVV10 could have missed a gap that needs such a distortion, or an order of the orbitals or charges.", "The electrons with a U may settle in several states, and this is the lowest that a search found in this cell.", "The ground state's Fermi level lies about 0.2 eV below a gap of about 1.0 eV, with 1 hole between them for every 11 atoms.", "The crystal comes out as a metal with its U, which suits insulators: a U favours moments, and an order of charges or orbitals that would open a gap can be missed."]}, "run_times": {"this_property": ["r²SCAN+rVV10 single point (11 atoms, 24 k-points, spin-polarised): 54 s on 4 vCPUs (Intel Xeon).", "r²SCAN+rVV10 single point, 2 runs (11 atoms, 294 k-points, spin-polarised): 61 to 92 s each on 16 vCPUs (Intel Xeon).", "r²SCAN+rVV10 single point with electric field gradients, 2 runs (11 atoms, spin-polarised): 36 s (294 k-points) and 1.9 min (486 k-points) on 16 vCPUs (Intel Xeon).", "Together these used 84 vCPU-minutes."]}}